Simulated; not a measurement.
{"formula": "LiGeSbTe3", "space_group": "P3m1", "property": "spin–orbit splittings at the band edges", "method": {"name": "r²SCAN with spin–orbit coupling", "program": "dft", "known_error": "In our tests on 11 semiconductors with no atom heavier than tellurium, r²SCAN's split-off energies were typically 5% under the measured ones (in Carrier and Wei, arXiv:cond-mat/0403409), while its gaps are usually too narrow, and its spin splittings have had only one test against measurement (Sakano et al., arXiv:1205.3005)."}, "notes": ["The bands, and so the gap, were made self-consistent with spin–orbit coupling, with no atom moved.", "Coordinates of k are in the reciprocal axes of the conventional cell.", "The remaining notes are on the crystal's structure and ground state.", "Without spin–orbit coupling, a narrow gap in r²SCAN+rVV10 of a compound of Sb, Te, Hg or Tl can be too wide as well as too narrow.", "With spin–orbit coupling a gap in r²SCAN+rVV10 is usually too narrow, so it needn't be nearer the real one than the gap without."], "structure": {"cell": {"a": 4.252, "c": 10.596}, "sites": [["Li", "1a", 0, 0, 0], ["Ge", "1b", "1/3", "2/3", 0.3136], ["Sb", "1c", "2/3", "1/3", 0.6677], ["Te", "1a", 0, 0, 0.4973], ["Te", "1b", "1/3", "2/3", 0.8433], ["Te", "1c", "2/3", "1/3", 0.1713]], "relaxed_in": "r²SCAN+rVV10", "starting_structure": "a calculated one from the Materials Project"}, "values": {"r²SCAN_gap_without_the_coupling_eV": 0.86, "r²SCAN_gap_with_the_coupling_eV": 0.5, "valence_top_at": "near k = (0.14, 0, 0.38)", "conduction_bottom_at": "A", "valence_spin_splitting_meV": 99, "conduction_spin_splitting_meV": 0, "conduction_spin_splitting_coefficient_α_eV_Å": 0.09}, "ground_state": {"method": "r²SCAN+rVV10", "program": "dft", "energy_above_hull_meV_per_atom": 34, "magnetic_order": "none"}, "notes_on_the_results": {"notes": ["Without the coupling, neither edge is a threefold level that lies clear of the other bands, so no split-off energy is given.", "Spins at the valence edge: the band's two branches lie 99 meV apart. The edge is a valley away from the k-points at which time reversal makes them meet, so it has no linear coefficient. Of such points the band comes nearest to the edge at Γ, 56 meV lower, near which its branches part by 2αk, with α of 1.26 eV Å across [0 0 1] and next to nothing along it.", "Spins at the conduction edge: the band's two branches lie within 1 meV of each other. Near A they part by 2αk, with a linear coefficient α of 0.09 eV Å across [0 0 1] and next to nothing along it. The spins circle round the point at right angles to k, in Rashba's pattern. Their component along any one axis makes up at most 50% of their squared length, with each direction of k weighted by its splitting squared. Rashba's pattern makes up 100% of the spins' squared length, with the same weights."]}, "run_times": {"this_property": ["r²SCAN single point, 2 runs (6 atoms): 6 s (81 k-points) and 28 s (243 k-points) on 4 vCPUs.", "r²SCAN single point with band energies, 6 runs (6 atoms, 144 k-points): from 7 s (bands at 21 k-points) to 26 s (bands at 123 k-points) on 4 vCPUs, summing to 76 s.", "r²SCAN+SOC single point with band energies (6 atoms, 144 k-points, with a search for the band edges over many further k-points): 9 s on 16 vCPUs (AMD EPYC).", "Together these used 9.7 vCPU-minutes."]}}